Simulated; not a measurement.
{"formula": "BaO", "space_group": "Fm-3m", "property": "the elastic constants, and the bulk, shear and Young's moduli", "method": {"name": "small strains, starting from the crystal as relaxed in r²SCAN+rVV10", "program": "our DFT code", "run_in": "r²SCAN+rVV10", "as_run": ["Our DFT code strained the relaxed crystal, in r²SCAN+rVV10."], "in_general": "The cell is strained slightly along each independent direction, its atoms are relaxed, and the elastic constants are read from the stresses, in the ground state's own method and magnetic order. The moduli are Hill's means for a dense polycrystal at 0 K. They say how a perfect crystal gives at first, and nothing of when it yields or breaks. Our DFT code, VASP or ABINIT gives the forces and stresses, and our own scripts fit the constants to them. Outside our DFT code they also relax the atoms, and they correct VASP's stress for its cutoff."}, "notes": ["Our DFT code strained the relaxed crystal, in r²SCAN+rVV10."], "structure": {"cell": {"a": 5.518}, "sites": [["Ba", "4a", 0, 0, 0], ["O", "4b", 0.5, 0.5, 0.5]], "relaxed_in": "r²SCAN+rVV10", "starting_structure": "a measured one from the Crystallography Open Database"}, "values": {"bulk_modulus_in_GPa": 79, "shear_modulus_in_GPa": 38, "Young's_modulus_in_GPa": 99}, "notes_on_the_results": {"notes": ["Elastic constants in GPa (atoms relaxed under strains of about 1%): C₁₁ = 141, C₁₂ = 48.3, C₄₄ = 33.5.", "A polycrystal, by Hill's mean: bulk modulus 79.2 GPa, shear modulus 38.2 GPa, Young's modulus 98.7 GPa, Poisson's ratio 0.29."]}, "run_times": {"this_calculation": ["Our DFT code, r²SCAN+rVV10 relaxation in a fixed cell for the elastic constants, 2 runs (2 atoms, 432 k-points, 1 step): 3 to 28 s each on 4 vCPUs (Intel Xeon)."]}}